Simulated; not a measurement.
{"pair": "Zn–Bi", "atomic_numbers": [30, 83], "series": ["Short-range repulsion between Zn and another atom", "Short-range repulsion between Bi and another atom"], "about": "The energy of two neutral atoms as they're pushed together, over that of the separate atoms in the same method. It sets how an ion scatters and slows in plasma etching, sputtering and implantation. Each value is that of the lowest electronic state found with the nuclei at rest. A real collision can be too fast to stay in that state, and can eject electrons, and in a solid the neighbours change the last few eV.", "method": "All-electron calculations in PySCF, spin-unrestricted, with scalar relativity (spin-free X2C), Gaussian nuclei, density fitting and no spin–orbit coupling. The basis is Dyall's uncontracted all-electron triple-zeta one, to which we added even-tempered diffuse functions, and d and f functions in its gaps. It has no counterpoise correction. Of the functionals, r²SCAN is the main one, and only ωB97M-V has a term for dispersion.", "search": "At each distance r²SCAN searched the spins and the numbers of filled σ, π, δ and φ orbitals, in the like double-zeta basis, with real orbitals and the symmetry C2v. It moved one electron at a time, tried the neighbouring distances' configurations and orbitals, and tried opposite spins on the two atoms. The other methods ranked up to twelve of its configurations within 2 eV of its lowest, in that basis. Its own lowest few and each of theirs were then run in the triple-zeta basis, where each method gives its lowest. They all start from r²SCAN's orbitals, so they can miss a state that it puts higher or lacks, as where Hartree–Fock would part the two spins further, or slide into another of the same symmetry. No solution's stability was tested, so one may be a saddle point, and too high. For each free atom, up to eight within 2 eV were run in every method. A d-block atom was also run from every high-spin filling of its s and d orbitals, and of their hybrids. Under about 100 eV, Hartree–Fock then made a like search of its own for the pair, and gives the lower of its two results. MP2 and CCSD(T) weren't run on that search's states.", "correlated_methods": "CCSD(T) is unrestricted MP2 in the triple-zeta basis, plus the difference between CCSD(T) and MP2 in the double-zeta one, without its highest empty orbitals. For the pair it's the lowest over the configurations that are lowest in r²SCAN, ωB97M-V or MP2. A run with an amplitude over 0.6 has broken down, and isn't counted, for the pair or for an atom. CCSD(T) also needs the same Hartree–Fock determinant in both bases. So under 100 eV it isn't given where a jump in the difference between their MP2 correlation energies suggests otherwise, as at about 0.2% of points. MP2 and CCSD(T) correlate the outer 27 of the 113 electrons, and are given only at distances where a gap still lies between those and the rest. In MP2 tests of four heavy pairs that freeze shallow shells, that raised the repulsion by up to 4% at 20 to 110 eV, and by up to 16% at a few eV.", "formulas": "ZBL, Kr–C and Molière aren't calculations of this pair. They're the general screened Coulomb formulas that simulators of sputtering and implantation use, with the last two on Firsov's screening length, as in SDTrimSP's manual (Mutzke et al., report IPP 2019-02).", "numerical_checks": "A sample of 89 pairs was searched again, about twice as widely. Atoms with open d shells are the hardest to search, and there is one such atom in 39 of those pairs, and two in 14. Of the sample's 1845 distances, the second search was over 0.05 eV lower at 5 (at worst by 0.08 eV, for Mg–La at 2.2 Å, or 4% of its energy of 2.11 eV), and the first at 4 (at worst by 0.12 eV, for Br–Zr at 2 Å, or 7.1% of its energy of -1.67 eV). At 24 test geometries of 12 pairs, a much finer grid, exact integrals on the same density, and dropping fewer nearly dependent functions each moved r²SCAN's repulsion by at most 0.004 eV, and at most 0.7%.", "lab_check": "This sort of pair hasn't been checked against measurements, which we have only for pairs of noble gases. Pairs of noble gases missed our check against 26 curves of 14 pairs, which were fitted to the scattering of fast beams between 1954 and 1974, and mostly come from one review (Leonas, Sov. Phys. Usp. 15, 266 (1973)). At the middles of those curves, from 0.4 to 78 eV, r²SCAN's closest approach is off by a mean 5.4% (the mark was 5%, the signed mean is +3.7% and the worst 13%), CCSD(T)'s by 5.4% and the ZBL formula's by 9.7%. In its changes between pairs, of a mean 0.61 Å, r²SCAN is off by 21% (the mark was a third), with the right sign in 219 of the 222 over 0.1 Å.", "doubts": ["All the methods lack spin–orbit coupling, which is strong in Bi. In rough tests of six pairs with W, Pt, Pb or Bi (smeared r²SCAN without spin, in the double-zeta basis), it raised the repulsion by 8 to 48% at 2 to 5 eV, and moved it by up to 5% near 35 eV, and by at most 0.6% over 200 eV. So the last few eV are probably too low, and the free atom's spin needn't be the real one's."], "free_atoms_in_r²SCAN": {"Zn": {"spin": 0, "highest_filled_level_eV": -6.22}, "Bi": {"spin": 3, "highest_filled_level_eV": -5.56}}, "energies_eV": [{"distance_Å": 0.35, "r²SCAN": 8672.0, "LDA": 8651.7, "PBE0": 8666.4, "ωB97M-V": 8671.1, "Hartree–Fock": 8678.1, "ZBL": 9443.2, "Kr–C": 8503.3, "Molière": 9673.9}, {"distance_Å": 0.4, "r²SCAN": 5975.9, "LDA": 5959.7, "PBE0": 5972.0, "ωB97M-V": 5976.1, "Hartree–Fock": 5981.9, "ZBL": 6506.4, "Kr–C": 5804.7, "Molière": 6907.7}, {"distance_Å": 0.45, "r²SCAN": 4235.0, "LDA": 4220.8, "PBE0": 4231.8, "ωB97M-V": 4235.2, "Hartree–Fock": 4240.7, "ZBL": 4609.7, "Kr–C": 4069.8, "Molière": 5037.0}, {"distance_Å": 0.5, "r²SCAN": 3033.5, "LDA": 3021.6, "PBE0": 3030.8, "ωB97M-V": 3033.9, "Hartree–Fock": 3038.5, "ZBL": 3340.6, "Kr–C": 2917.1, "Molière": 3730.0}, {"distance_Å": 0.6, "r²SCAN": 1604.1, "LDA": 1596.2, "PBE0": 1602.4, "ωB97M-V": 1604.6, "Hartree–Fock": 1606.0, "ZBL": 1849.1, "Kr–C": 1579.7, "Molière": 2113.5}, {"distance_Å": 0.7, "r²SCAN": 909.0, "LDA": 903.3, "PBE0": 908.2, "ωB97M-V": 909.9, "Hartree–Fock": 911.3, "ZBL": 1078.9, "Kr–C": 902.1, "Molière": 1234.6}, {"distance_Å": 0.8, "r²SCAN": 546.2, "LDA": 541.5, "PBE0": 545.9, "ωB97M-V": 547.0, "Hartree–Fock": 549.8, "MP2": 547.3, "CCSD(T)": 547.7, "ZBL": 654.7, "Kr–C": 535.2, "Molière": 736.8}, {"distance_Å": 0.9, "r²SCAN": 337.4, "LDA": 333.4, "PBE0": 337.4, "ωB97M-V": 338.4, "Hartree–Fock": 341.8, "MP2": 338.1, "CCSD(T)": 338.9, "ZBL": 409.8, "Kr–C": 326.5, "Molière": 446.8}, {"distance_Å": 1.0, "r²SCAN": 210.1, "LDA": 206.8, "PBE0": 210.3, "ωB97M-V": 211.0, "Hartree–Fock": 214.1, "MP2": 210.2, "CCSD(T)": 211.1, "ZBL": 263.3, "Kr–C": 203.2, "Molière": 274.4}, {"distance_Å": 1.1, "r²SCAN": 131.7, "LDA": 129.1, "PBE0": 131.9, "ωB97M-V": 132.4, "Hartree–Fock": 134.8, "MP2": 131.5, "CCSD(T)": 132.2, "ZBL": 173.1, "Kr–C": 128.5, "Molière": 170.2}, {"distance_Å": 1.2, "r²SCAN": 83.64, "LDA": 81.46, "PBE0": 83.92, "ωB97M-V": 84.34, "Hartree–Fock": 86.43, "MP2": 83.29, "CCSD(T)": 83.95, "ZBL": 116.1, "Kr–C": 82.15, "Molière": 106.4}, {"distance_Å": 1.3, "r²SCAN": 53.61, "LDA": 51.75, "PBE0": 53.91, "ωB97M-V": 54.26, "Hartree–Fock": 56.3, "MP2": 53.26, "CCSD(T)": 53.86, "ZBL": 79.32, "Kr–C": 53.01, "Molière": 67.03}, {"distance_Å": 1.4, "r²SCAN": 34.66, "LDA": 33.03, "PBE0": 34.97, "ωB97M-V": 35.25, "Hartree–Fock": 37.24, "MP2": 34.36, "CCSD(T)": 34.91, "ZBL": 55.12, "Kr–C": 34.46, "Molière": 42.47}, {"distance_Å": 1.5, "r²SCAN": 22.5, "LDA": 21.04, "PBE0": 22.8, "ωB97M-V": 23.03, "Hartree–Fock": 25.0, "MP2": 22.27, "CCSD(T)": 22.76, "ZBL": 38.89, "Kr–C": 22.53, "Molière": 27.05}, {"distance_Å": 1.6, "r²SCAN": 14.59, "LDA": 13.28, "PBE0": 14.87, "ωB97M-V": 15.07, "Hartree–Fock": 17.01, "MP2": 14.43, "CCSD(T)": 14.88, "ZBL": 27.82, "Kr–C": 14.81, "Molière": 17.3}, {"distance_Å": 1.8, "r²SCAN": 5.989, "LDA": 4.886, "PBE0": 6.201, "ωB97M-V": 6.349, "Hartree–Fock": 8.153, "MP2": 5.955, "CCSD(T)": 6.291, "ZBL": 14.76, "Kr–C": 6.475, "Molière": 7.159}, {"distance_Å": 2.0, "r²SCAN": 2.272, "LDA": 1.332, "PBE0": 2.411, "ωB97M-V": 2.532, "Hartree–Fock": 4.14, "MP2": 2.38, "CCSD(T)": 2.574, "ZBL": 8.141, "Kr–C": 2.868, "Molière": 2.999}, {"distance_Å": 2.2, "r²SCAN": 0.761, "LDA": -0.062, "PBE0": 0.833, "ωB97M-V": 0.937, "Hartree–Fock": 1.994, "MP2": 1.012, "CCSD(T)": 1.048, "ZBL": 4.626, "Kr–C": 1.284, "Molière": 1.269}, {"distance_Å": 2.4, "r²SCAN": 0.12, "LDA": -0.466, "PBE0": 0.247, "ωB97M-V": 0.366, "Hartree–Fock": 0.925, "MP2": 0.405, "CCSD(T)": 0.475, "ZBL": 2.688, "Kr–C": 0.579, "Molière": 0.542}, {"distance_Å": 2.6, "r²SCAN": -0.23, "LDA": -0.532, "PBE0": -0.129, "ωB97M-V": -0.008, "Hartree–Fock": 0.45, "MP2": 0.081, "CCSD(T)": 0.104, "ZBL": 1.589, "Kr–C": 0.263, "Molière": 0.233}, {"distance_Å": 2.8, "r²SCAN": -0.326, "LDA": -0.577, "PBE0": -0.244, "ωB97M-V": -0.129, "Hartree–Fock": 0.257, "MP2": -0.017, "CCSD(T)": -0.023, "ZBL": 0.951, "Kr–C": 0.12, "Molière": 0.101}], "closest_approach": {"about": "The turning point of a head-on collision with that energy in the centre-of-mass frame, by interpolating each method's energies.", "values": [{"energy_eV": 1, "distance_Å": {"r²SCAN": 2.154, "LDA": 2.033, "PBE0": 2.166, "ωB97M-V": 2.186, "Hartree–Fock": 2.379, "MP2": 2.203, "CCSD(T)": 2.212, "ZBL": 2.78, "Kr–C": 2.263, "Molière": 2.256}, "formulas'_errors_in_%_of_r²SCAN's_distance": {"ZBL": 29.1, "Kr–C": 5.0, "Molière": 4.7}, "of_the_methods_but_Hartree–Fock": {"spread_in_%_of_r²SCAN's_distance": 8.3, "against_ZBL": "all stop the atoms closer together"}}, {"energy_eV": 3, "distance_Å": {"r²SCAN": 1.944, "LDA": 1.884, "PBE0": 1.955, "ωB97M-V": 1.964, "Hartree–Fock": 2.09, "MP2": 1.949, "CCSD(T)": 1.966, "ZBL": 2.359, "Kr–C": 1.989, "Molière": 2.0}, "formulas'_errors_in_%_of_r²SCAN's_distance": {"ZBL": 21.4, "Kr–C": 2.3, "Molière": 2.9}, "of_the_methods_but_Hartree–Fock": {"spread_in_%_of_r²SCAN's_distance": 4.2, "against_ZBL": "all stop the atoms closer together"}}, {"energy_eV": 10, "distance_Å": {"r²SCAN": 1.686, "LDA": 1.659, "PBE0": 1.692, "ωB97M-V": 1.696, "Hartree–Fock": 1.743, "MP2": 1.683, "CCSD(T)": 1.693, "ZBL": 1.93, "Kr–C": 1.694, "Molière": 1.724}, "formulas'_errors_in_%_of_r²SCAN's_distance": {"ZBL": 14.5, "Kr–C": 0.5, "Molière": 2.3}, "of_the_methods_but_Hartree–Fock": {"spread_in_%_of_r²SCAN's_distance": 2.2, "against_ZBL": "all stop the atoms closer together"}}, {"energy_eV": 30, "distance_Å": {"r²SCAN": 1.433, "LDA": 1.421, "PBE0": 1.436, "ωB97M-V": 1.438, "Hartree–Fock": 1.454, "MP2": 1.431, "CCSD(T)": 1.435, "ZBL": 1.577, "Kr–C": 1.432, "Molière": 1.477}, "formulas'_errors_in_%_of_r²SCAN's_distance": {"ZBL": 10.0, "Kr–C": -0.1, "Molière": 3.0}, "of_the_methods_but_Hartree–Fock": {"spread_in_%_of_r²SCAN's_distance": 1.1, "against_ZBL": "all stop the atoms closer together"}}, {"energy_eV": 100, "distance_Å": {"r²SCAN": 1.16, "LDA": 1.155, "PBE0": 1.161, "ωB97M-V": 1.162, "Hartree–Fock": 1.167, "MP2": 1.16, "CCSD(T)": 1.161, "ZBL": 1.239, "Kr–C": 1.156, "Molière": 1.213}, "formulas'_errors_in_%_of_r²SCAN's_distance": {"ZBL": 6.7, "Kr–C": -0.4, "Molière": 4.6}, "of_the_methods_but_Hartree–Fock": {"spread_in_%_of_r²SCAN's_distance": 0.6, "against_ZBL": "all stop the atoms closer together"}}, {"energy_eV": 300, "distance_Å": {"r²SCAN": 0.925, "LDA": 0.922, "PBE0": 0.925, "ωB97M-V": 0.925, "Hartree–Fock": 0.928, "MP2": 0.925, "CCSD(T)": 0.926, "ZBL": 0.97, "Kr–C": 0.918, "Molière": 0.982}, "formulas'_errors_in_%_of_r²SCAN's_distance": {"ZBL": 4.9, "Kr–C": -0.8, "Molière": 6.1}, "of_the_methods_but_Hartree–Fock": {"spread_in_%_of_r²SCAN's_distance": 0.4, "against_ZBL": "all stop the atoms closer together"}}, {"energy_eV": 1000, "distance_Å": {"r²SCAN": 0.682, "LDA": 0.681, "PBE0": 0.682, "ωB97M-V": 0.683, "Hartree–Fock": 0.683, "ZBL": 0.715, "Kr–C": 0.681, "Molière": 0.74}, "formulas'_errors_in_%_of_r²SCAN's_distance": {"ZBL": 4.7, "Kr–C": -0.2, "Molière": 8.5}, "of_the_methods_but_Hartree–Fock": {"spread_in_%_of_r²SCAN's_distance": 0.2, "against_ZBL": "all stop the atoms closer together"}}, {"energy_eV": 3000, "distance_Å": {"r²SCAN": 0.502, "LDA": 0.501, "PBE0": 0.502, "ωB97M-V": 0.502, "Hartree–Fock": 0.502, "ZBL": 0.517, "Kr–C": 0.4957, "Molière": 0.538}, "formulas'_errors_in_%_of_r²SCAN's_distance": {"ZBL": 3.1, "Kr–C": -1.2, "Molière": 7.2}, "of_the_methods_but_Hartree–Fock": {"spread_in_%_of_r²SCAN's_distance": 0.1, "against_ZBL": "all stop the atoms closer together"}}]}, "momentum_transfer_cross_section": {"about": "The classical scattering integral of 1 − cos θ over the impact area, at that energy in the centre-of-mass frame, by our own quadrature. A calculated curve counts only where it's positive, so the pair's attraction is left out. The nuclear stopping is the energy that the moving atom loses to one at rest, integrated over the impact area, and so is that area times half its loss in a head-on collision. It's for the elements' mean masses, and leaves out electronic stopping.", "values": [{"energy_eV": 100, "area_Å²": {"r²SCAN": 4.82, "LDA": 4.78, "PBE0": 4.82, "ωB97M-V": 4.83, "Hartree–Fock": 4.87, "MP2": 4.8, "CCSD(T)": 4.82, "ZBL": 5.56, "Kr–C": 4.78, "Molière": 5.2}, "formulas'_errors_in_%_of_r²SCAN's_area": {"ZBL": 15.5, "Kr–C": -0.8, "Molière": 7.9}, "nuclear_stopping": {"Zn on Bi": {"energy_in_the_laboratory_eV": 131, "eV_Å²": {"r²SCAN": 229.0, "ZBL": 265.0}}, "Bi on Zn": {"energy_in_the_laboratory_eV": 420, "eV_Å²": {"r²SCAN": 734.0, "ZBL": 847.0}}}}, {"energy_eV": 300, "area_Å²": {"r²SCAN": 3.14, "LDA": 3.12, "PBE0": 3.14, "ωB97M-V": 3.14, "Hartree–Fock": 3.15, "MP2": 3.14, "CCSD(T)": 3.14, "ZBL": 3.48, "Kr–C": 3.09, "Molière": 3.49}, "formulas'_errors_in_%_of_r²SCAN's_area": {"ZBL": 10.8, "Kr–C": -1.4, "Molière": 11.2}, "nuclear_stopping": {"Zn on Bi": {"energy_in_the_laboratory_eV": 394, "eV_Å²": {"r²SCAN": 449.0, "ZBL": 497.0}}, "Bi on Zn": {"energy_in_the_laboratory_eV": 1259, "eV_Å²": {"r²SCAN": 1430.0, "ZBL": 1590.0}}}}, {"energy_eV": 1000, "area_Å²": {"r²SCAN": 1.78, "LDA": 1.78, "PBE0": 1.78, "ωB97M-V": 1.78, "Hartree–Fock": 1.79, "ZBL": 1.95, "Kr–C": 1.77, "Molière": 2.07}, "formulas'_errors_in_%_of_r²SCAN's_area": {"ZBL": 9.3, "Kr–C": -0.9, "Molière": 16.0}, "nuclear_stopping": {"Zn on Bi": {"energy_in_the_laboratory_eV": 1313, "eV_Å²": {"r²SCAN": 850.0, "ZBL": 929.0}}, "Bi on Zn": {"energy_in_the_laboratory_eV": 4196, "eV_Å²": {"r²SCAN": 2720.0, "ZBL": 2970.0}}}}, {"energy_eV": 3000, "area_Å²": {"r²SCAN": 0.984, "LDA": 0.981, "PBE0": 0.983, "ωB97M-V": 0.984, "Hartree–Fock": 0.984, "ZBL": 1.06, "Kr–C": 0.971, "Molière": 1.15}, "formulas'_errors_in_%_of_r²SCAN's_area": {"ZBL": 7.9, "Kr–C": -1.3, "Molière": 17.1}, "nuclear_stopping": {"Zn on Bi": {"energy_in_the_laboratory_eV": 3939, "eV_Å²": {"r²SCAN": 1410.0, "ZBL": 1520.0}}, "Bi on Zn": {"energy_in_the_laboratory_eV": 12589, "eV_Å²": {"r²SCAN": 4500.0, "ZBL": 4850.0}}}}]}, "electronic_states": {"about": "In r²SCAN. The screening is the energy as a share of the bare nuclei's repulsion. The spin is the excess of electrons with one spin over those with the other, or 2S. Where S² is well over S(S + 1), the determinant mixes several spin states, and its spin needn't be the true ground state's. Other methods' spins are given where their lowest configuration's differs. A dipole is positive if the second atom's end is. The next configuration's energy is over the lowest's, and is given only where one that was run lies within 1 eV. It has to differ in its numbers of σ, π, δ or φ electrons, or of doubly filled orbitals.", "values": [{"distance_Å": 0.35, "screening": 0.0847, "electrons": "40 σ, 46 π, 20 δ, 7 φ", "spin": 3, "S²": 3.78, "highest_filled_level_eV": -3.9, "dipole_D": -0.86, "starts_tried": 20}, {"distance_Å": 0.4, "screening": 0.0667, "electrons": "40 σ, 47 π, 20 δ, 6 φ", "S²": 1.76, "highest_filled_level_eV": -4.07, "dipole_D": -3.41, "next_configuration_eV": 0.8, "starts_tried": 20}, {"distance_Å": 0.45, "screening": 0.0532, "electrons": "40 σ, 48 π, 20 δ, 5 φ", "S²": 0.75, "highest_filled_level_eV": -2.34, "dipole_D": -4.55, "next_configuration_eV": 0.06, "starts_tried": 11}, {"distance_Å": 0.5, "screening": 0.0423, "electrons": "40 σ, 48 π, 21 δ, 4 φ", "S²": 0.76, "highest_filled_level_eV": -2.07, "dipole_D": -3.03, "next_configuration_eV": 0.68, "starts_tried": 10}, {"distance_Å": 0.6, "screening": 0.0268, "electrons": "41 σ, 48 π, 20 δ, 4 φ", "S²": 0.75, "highest_filled_level_eV": -2.07, "dipole_D": 1.25, "next_configuration_eV": 0.53, "starts_tried": 8}, {"distance_Å": 0.7, "screening": 0.0177, "electrons": "41 σ, 48 π, 20 δ, 4 φ", "S²": 0.75, "highest_filled_level_eV": -1.89, "dipole_D": -0.77, "next_configuration_eV": 0.89, "starts_tried": 8}, {"distance_Å": 0.8, "screening": 0.0122, "electrons": "41 σ, 48 π, 20 δ, 4 φ", "S²": 0.75, "highest_filled_level_eV": -2.06, "dipole_D": -3.25, "starts_tried": 8}, {"distance_Å": 0.9, "screening": 0.00847, "electrons": "41 σ, 48 π, 20 δ, 4 φ", "S²": 0.75, "highest_filled_level_eV": -5.49, "dipole_D": -0.74, "starts_tried": 6}, {"screening": 0.00586, "electrons": "41 σ, 48 π, 20 δ, 4 φ", "S²": 0.76, "highest_filled_level_eV": -6.66, "dipole_D": -0.38, "starts_tried": 6}, {"distance_Å": 1.1, "screening": 0.00404, "electrons": "41 σ, 48 π, 20 δ, 4 φ", "S²": 0.76, "highest_filled_level_eV": -6.26, "dipole_D": -0.13, "next_configuration_eV": 0.4, "starts_tried": 6}, {"distance_Å": 1.2, "screening": 0.0028, "electrons": "42 σ, 47 π, 20 δ, 4 φ", "S²": 0.76, "highest_filled_level_eV": -6.1, "dipole_D": 0.46, "next_configuration_eV": 0.19, "starts_tried": 6}, {"distance_Å": 1.3, "screening": 0.00194, "electrons": "42 σ, 47 π, 20 δ, 4 φ", "S²": 0.76, "highest_filled_level_eV": -5.78, "dipole_D": 0.17, "next_configuration_eV": 0.71, "starts_tried": 6}, {"distance_Å": 1.4, "screening": 0.00135, "electrons": "42 σ, 47 π, 20 δ, 4 φ", "S²": 0.76, "highest_filled_level_eV": -5.53, "dipole_D": -0.17, "starts_tried": 8}, {"distance_Å": 1.5, "screening": 0.000941, "electrons": "42 σ, 47 π, 20 δ, 4 φ", "S²": 0.76, "highest_filled_level_eV": -5.33, "dipole_D": -0.49, "starts_tried": 9}, {"distance_Å": 1.6, "screening": 0.000651, "electrons": "42 σ, 47 π, 20 δ, 4 φ", "S²": 0.76, "highest_filled_level_eV": -5.15, "dipole_D": -0.78, "starts_tried": 10}, {"distance_Å": 1.8, "screening": 0.000301, "electrons": "42 σ, 47 π, 20 δ, 4 φ", "S²": 0.76, "highest_filled_level_eV": -4.87, "dipole_D": -1.27, "starts_tried": 10}, {"distance_Å": 2.0, "screening": 0.000127, "electrons": "42 σ, 47 π, 20 δ, 4 φ", "S²": 0.76, "highest_filled_level_eV": -4.62, "dipole_D": -1.66, "next_configuration_eV": 0.73, "starts_tried": 11}, {"distance_Å": 2.2, "screening": 4.67e-05, "electrons": "42 σ, 47 π, 20 δ, 4 φ", "S²": 0.76, "highest_filled_level_eV": -4.42, "dipole_D": -1.96, "spin_in_other_methods": {"Hartree–Fock": 3}, "next_configuration_eV": 0.25, "starts_tried": 14}, {"distance_Å": 2.4, "screening": 8.05e-06, "electrons": "43 σ, 46 π, 20 δ, 4 φ", "spin": 3, "S²": 3.76, "highest_filled_level_eV": -4.29, "dipole_D": 0.58, "next_configuration_eV": 0.15, "starts_tried": 16}, {"distance_Å": 2.6, "screening": -1.67e-05, "electrons": "43 σ, 46 π, 20 δ, 4 φ", "spin": 3, "S²": 3.77, "highest_filled_level_eV": -4.46, "dipole_D": 0.34, "next_configuration_eV": 0.49, "starts_tried": 14}, {"distance_Å": 2.8, "screening": -2.54e-05, "electrons": "43 σ, 46 π, 20 δ, 4 φ", "spin": 3, "S²": 3.77, "highest_filled_level_eV": -4.62, "dipole_D": 0.14, "next_configuration_eV": 0.76, "starts_tried": 14}]}, "convergence_with_the_basis": [{"distance_Å": 0.5, "r²SCAN_eV": {"double_zeta": 3082.7, "triple_zeta": 3033.5, "quadruple_zeta": 3028.7}, "triple_over_quadruple_in_%": 0.2}, {"distance_Å": 0.9, "r²SCAN_eV": {"double_zeta": 343.3, "triple_zeta": 337.4, "quadruple_zeta": 336.2}, "triple_over_quadruple_in_%": 0.3}, {"distance_Å": 1.4, "r²SCAN_eV": {"double_zeta": 35.23, "triple_zeta": 34.66, "quadruple_zeta": 34.57}, "triple_over_quadruple_in_%": 0.3}, {"distance_Å": 2.0, "r²SCAN_eV": {"double_zeta": 2.356, "triple_zeta": 2.272, "quadruple_zeta": 2.236}, "triple_over_quadruple_in_%": 1.6}], "against_VASP": {"about": "How close VASP's PAW files can come. These are other runs than those above: r²SCAN without spin and with Fermi smearing of 0.3 eV, for the pair and its atoms, so that both codes treat spin and occupations alike. The values are free energies. VASP had its PBE-made files, a cubic box of 11 Å and the stated cutoff. Its error is against PySCF with all electrons, and includes those of its frozen cores, its overlapping spheres, its cutoff and its box, and that of PySCF's basis. The box's reached 3.5% in tests with Cs, at 3 eV. VASP's error is given as a percentage only where the all-electron repulsion is over 3 eV. A null is a run that didn't converge or finish, as VASP's may not where its spheres overlap far.", "values": [{"distance_Å": 1.1, "all_electrons_eV": 130.7, "VASP_eV": {"Zn and Bi at 400 eV": 17.5, "Zn and Bi_d at 400 eV": 84.56, "Zn_sv_GW and Bi_sv_GW at 900 eV": 132.3}, "error_in_%": {"Zn and Bi at 400 eV": -86.6, "Zn and Bi_d at 400 eV": -35.3, "Zn_sv_GW and Bi_sv_GW at 900 eV": 1.2}}, {"distance_Å": 1.2, "all_electrons_eV": 82.48, "VASP_eV": {"Zn and Bi at 400 eV": 13.63, "Zn and Bi_d at 400 eV": 59.15, "Zn_sv_GW and Bi_sv_GW at 900 eV": 82.15}, "error_in_%": {"Zn and Bi at 400 eV": -83.5, "Zn and Bi_d at 400 eV": -28.3, "Zn_sv_GW and Bi_sv_GW at 900 eV": -0.4}}, {"distance_Å": 1.3, "all_electrons_eV": 52.53, "VASP_eV": {"Zn and Bi at 400 eV": 12.59, "Zn and Bi_d at 400 eV": 42.26, "Zn_sv_GW and Bi_sv_GW at 900 eV": 52.76}, "error_in_%": {"Zn and Bi at 400 eV": -76.0, "Zn and Bi_d at 400 eV": -19.6, "Zn_sv_GW and Bi_sv_GW at 900 eV": 0.4}}, {"distance_Å": 1.4, "all_electrons_eV": 33.6, "VASP_eV": {"Zn and Bi at 400 eV": 11.98, "Zn and Bi_d at 400 eV": 29.95, "Zn_sv_GW and Bi_sv_GW at 900 eV": 34.18}, "error_in_%": {"Zn and Bi at 400 eV": -64.3, "Zn and Bi_d at 400 eV": -10.8, "Zn_sv_GW and Bi_sv_GW at 900 eV": 1.7}}, {"distance_Å": 1.5, "all_electrons_eV": 21.44, "VASP_eV": {"Zn and Bi at 400 eV": 10.82, "Zn and Bi_d at 400 eV": 20.65, "Zn_sv_GW and Bi_sv_GW at 900 eV": 21.91}, "error_in_%": {"Zn and Bi at 400 eV": -49.5, "Zn and Bi_d at 400 eV": -3.7, "Zn_sv_GW and Bi_sv_GW at 900 eV": 2.2}}, {"distance_Å": 1.6, "all_electrons_eV": 13.53, "VASP_eV": {"Zn and Bi at 400 eV": 8.996, "Zn and Bi_d at 400 eV": 13.71, "Zn_sv_GW and Bi_sv_GW at 900 eV": 13.81}, "error_in_%": {"Zn and Bi at 400 eV": -33.5, "Zn and Bi_d at 400 eV": 1.3, "Zn_sv_GW and Bi_sv_GW at 900 eV": 2.1}}, {"distance_Å": 1.8, "all_electrons_eV": 4.927, "VASP_eV": {"Zn and Bi at 400 eV": 4.639, "Zn and Bi_d at 400 eV": 5.181, "Zn_sv_GW and Bi_sv_GW at 900 eV": 5.008}, "error_in_%": {"Zn and Bi at 400 eV": -5.8, "Zn and Bi_d at 400 eV": 5.2, "Zn_sv_GW and Bi_sv_GW at 900 eV": 1.6}}, {"distance_Å": 2.0, "all_electrons_eV": 1.212, "VASP_eV": {"Zn and Bi at 400 eV": 1.327, "Zn and Bi_d at 400 eV": 1.281, "Zn_sv_GW and Bi_sv_GW at 900 eV": 1.232}}, {"distance_Å": 2.2, "all_electrons_eV": -0.316, "VASP_eV": {"Zn and Bi at 400 eV": -0.284, "Zn and Bi_d at 400 eV": -0.299, "Zn_sv_GW and Bi_sv_GW at 900 eV": -0.31}}, {"distance_Å": 2.4, "all_electrons_eV": -0.855, "VASP_eV": {"Zn and Bi at 400 eV": -0.844, "Zn and Bi_d at 400 eV": -0.852, "Zn_sv_GW and Bi_sv_GW at 900 eV": -0.854}}]}, "run_times": ["a free atom's levels in PySCF, in r²SCAN and then Hartree–Fock, to choose its frozen core, 2 runs (1 atoms): 3 to 11 s each on 16 vCPUs (AMD EPYC, Intel Xeon).", "all-electron runs of a free atom in PySCF: a search of its configurations in r²SCAN, and then LDA, PBE0, ωB97M-V, Hartree–Fock, MP2 and CCSD(T), 2 runs (1 atoms): 11 to 89 s each on 16 vCPUs (AMD EPYC).", "all-electron runs of the pair at each distance in PySCF: a search of its configurations in r²SCAN, and then LDA, PBE0, ωB97M-V, Hartree–Fock, MP2 and CCSD(T) (2 atoms): 5,123 s on 32 vCPUs (Intel Xeon).", "a search of the pair's configurations, in all-electron Hartree–Fock in PySCF (2 atoms): 2,633 s on 32 vCPUs (AMD EPYC).", "all-electron r²SCAN single points without spin in PySCF, of the pair and its atoms (2 atoms): 183 s on 16 vCPUs (AMD EPYC)."]}